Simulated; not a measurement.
{"formula": "LiSr2Si3", "space_group": "Fddd", "property": "Seebeck coefficient against doping and temperature", "of": {"carriers": "holes"}, "method": {"name": "Boltzmann equation at a constant relaxation time, on r²SCAN's bands with spin–orbit coupling", "program": "The DFT code and BoltzTraP2 26.3.1", "known_error": "In our tests on six undoped semimetals at 300 K, it had the wrong sign in four, and missed the measured coefficients by 9 to 177 μV/K. In later tests with the DFT code on ScAs and WSi₂, whose bands overlap by over 1 eV, it had the right signs, and missed their small coefficients by up to 7 μV/K. In our tests on 18 doped crystals with gaps under 1 eV in r²SCAN, it missed 76 measured coefficients by 24 μV/K in the median, and nine in ten by under 100. Our checks add no k-points between the lines that a note describes, so a value can occasionally be off by several times what they show, above all where many bands cross near an edge, as in a supercell."}, "notes": ["Each mass is that of one parabolic band with as many holes and the same conductivity or Seebeck coefficient. Those are of the holes alone, and count the undoped crystal's own among them.", "The values without an axis are for grains of all orientations side by side.", "While one sign of carrier conducts, the coefficient depends on how the relaxation time changes with energy, and not on its length. The second set of values has scattering in proportion to the density of states, which in doped crystals missed measurements by more, nearly always falling short, and sometimes had the wrong sign.", "Doping only moves the Fermi level in the static crystal's bands, which is crude at 10²¹ per cm³. Phonon drag and polarons are left out, and whether the crystal can be so doped or so heated isn't calculated."], "caution": "Some of these results are doubtful; see the notes after them.", "values": {"net_doping_per_cm3": [1e+18, 1e+19, 1e+20, 1e+21], "seebeck_coefficient_microvolt_per_K": {"300 K": [26, 46, 129, 44], "600 K": [-21, -16, 36, 65], "900 K": [-47, -45, -22, 58]}, "seebeck_coefficient_with_scattering_by_density_of_states_microvolt_per_K": {"300 K": [16, 28, 91, 28], "600 K": [8, 11, 38, 59], "900 K": [5, 7, 20, 63]}, "seebeck_coefficient_by_axis_microvolt_per_K": {"a": {"300 K": [-144, -128, 43, 64], "600 K": [-147, -143, -98, 77], "900 K": [-142, -140, -124, 41]}, "b": {"300 K": [79, 96, 137, 36], "600 K": [0, 5, 51, 58], "900 K": [-43, -40, -17, 55]}, "c": {"300 K": [145, 155, 164, 47], "600 K": [149, 151, 159, 67], "900 K": [127, 128, 132, 77]}}, "conductivity_over_relaxation_time_1e18_per_ohm_m_s": {"300 K": [2.2, 2.3, 3.8, 22], "600 K": [6.9, 6.9, 7.2, 20], "900 K": [12, 12, 12, 19]}, "conductivity_over_relaxation_time_by_axis_1e18_per_ohm_m_s": {"a": {"300 K": [2.0, 1.9, 1.8, 12], "600 K": [6.7, 6.6, 5.7, 11], "900 K": [12, 12, 11, 12]}, "b": {"300 K": [3.4, 3.6, 6.9, 33], "600 K": [10, 10, 11, 30], "900 K": [18, 18, 18, 28]}, "c": {"300 K": [1.3, 1.4, 2.9, 22], "600 K": [3.7, 3.8, 4.8, 19], "900 K": [6.3, 6.3, 7.0, 17]}}, "undoped_seebeck_coefficient_microvolt_per_K": {"300 K": 23, "600 K": -22, "900 K": -47}, "undoped_seebeck_coefficient_with_scattering_by_density_of_states_microvolt_per_K": {"300 K": 14, "600 K": 7, "900 K": 5}, "undoped_seebeck_coefficient_by_axis_microvolt_per_K": {"a": {"300 K": -145, "600 K": -147, "900 K": -142}, "b": {"300 K": 77, "600 K": -1, "900 K": -43}, "c": {"300 K": 144, "600 K": 149, "900 K": 127}}, "undoped_conductivity_over_relaxation_time_1e18_per_ohm_m_s": {"300 K": 2.2, "600 K": 6.9, "900 K": 12}, "undoped_conductivity_over_relaxation_time_by_axis_1e18_per_ohm_m_s": {"a": {"300 K": 2.0, "600 K": 6.8, "900 K": 12}, "b": {"300 K": 3.4, "600 K": 10, "900 K": 18}, "c": {"300 K": 1.3, "600 K": 3.7, "900 K": 6.3}}, "undoped_carriers_of_each_sign_per_cm3": {"300 K": 3.7e+19, "600 K": 1.3e+20, "900 K": 2.6e+20}, "fermi_level_below_the_valence_band_top_eV": {"300 K": [-0.01, 0.0, 0.03, 0.18], "600 K": [-0.01, -0.01, 0.02, 0.17], "900 K": [0.0, 0.0, 0.01, 0.16]}, "conductivity_mass_in_electron_masses": {"300 K": [0.83, 0.84, 0.87, 1.3], "600 K": [1.1, 1.1, 1.1, 1.4], "900 K": [1.3, 1.3, 1.3, 1.6]}, "seebeck_mass_in_electron_masses": {"300 K": [1.7, 1.7, 1.7, 1.5], "600 K": [1.5, 1.5, 1.5, 1.2], "900 K": [1.3, 1.3, 1.3, 1.0]}, "highest_power_factor_over_relaxation_time_1e10_W_per_m_K2_s": {"300 K": 8.2, "600 K": 11, "900 K": 6.5}, "doping_at_that_power_factor_per_cm3": {"300 K": 2e+20, "600 K": 6e+20, "900 K": 9e+20}, "seebeck_coefficient_at_that_power_factor_microvolt_per_K": {"300 K": 110, "600 K": 90, "900 K": 60}, "gap_of_these_bands_eV": 0.01}, "structure": {"origin_choice": 2, "cell": {"a": 8.523, "b": 14.813, "c": 18.245}, "sites": [["Li", "16f", 0.125, 0.2922, 0.125], ["Sr", "16g", 0.125, 0.125, 0.0009], ["Sr", "16g", 0.125, 0.125, 0.5006], ["Si", "16f", 0.125, 0.4642, 0.125], ["Si", "32h", 0.1154, 0.2949, 0.878]], "relaxed_in": "r²SCAN", "starting_structure": "a calculated one from the Materials Project"}, "ground_state": {"method": "r²SCAN", "program": "dft", "energy_above_hull_meV_per_atom": 0, "magnetic_order": "none"}, "notes_on_the_results": {"notes": ["The undoped crystal's own electrons and holes change the coefficient by 10 μV/K or more up to 10²⁰ per cm³ at 300 K, up to 10²⁰ at 600 K and up to 10²¹ at 900 K, and the second set's often at heavier doping and lower temperature too. Those values, of which some even have their sign reversed, hang on the gap, and on giving electrons and holes the same relaxation time. r²SCAN usually makes a gap too narrow.", "The bands have next to no gap or overlap, against a gap or overlap of under 0.05 eV without spin–orbit coupling. A narrow gap or an overlap can change much with the method, and these results with it.", "Within 0.3 eV of their top, the valence bands have maxima at a point near k = (0.37, 0, 0) (2 valleys) and at a point near k = (0, 0, 0.37) (2 valleys). Here k is in the reciprocal axes of the conventional cell. Valleys with a barrier of under 15 meV between them count as one. Where two bands cross, the interpolation can make the crossing look like a valley.", "The sums count the calculated bands' states within 1.2 eV of the band edges, with BoltzTraP2's limit on the Fermi function's argument (fd._FD_XMAX) set to 60. For the second set, our script finds the mean squared velocity at each energy in bins of 0.005 meV, on up to eight randomly shifted k-meshes.", "BoltzTraP2 interpolated the bands from 435 k-points that symmetry leaves distinct, and misses further points near the edges by about 2 meV. The crystal's lattice planes lie up to 9.1 Å apart, so each k-point near a band edge was put on a line of 16 across the zone, at right angles to those planes. As a check, the sums were repeated with lines of half as many, and with a Fourier series that is smoother from one line to the next, and on a coarser mesh of the interpolated bands, each time with other random shifts. That changes the given tables of Seebeck coefficients and conductivities by 3% or less, with a coefficient's size taken as at least 86 μV/K and at most 500.", "If the real crystal has a gap, even HSE06 may leave it too narrow or closed, since the structure was relaxed without one, which can move the bonds that set it.", "The undoped values hang on the gap, and the coefficient above all on the assumption that electrons and holes have the same relaxation time. At 600 and 900 K the two sets disagree even in its sign, so the bands alone don't settle it.", "The highest power factor is sought among the dopings of 10¹⁷ to 10²¹ per cm³ that give the coefficient the carriers' own sign, and leave the Fermi level within 0.5 eV of the gap. At 600 and 900 K its coefficient is under 100 μV/K in size, so the carriers' own conduction of heat would leave a poor thermoelectric.", "The remaining notes are on the crystal's structure and ground state.", "The ground state's bands, in r²SCAN, touch or overlap only slightly, and that functional can close a real gap."]}, "run_times": {"this_property": ["r²SCAN+SOC single point with band energies, 3 runs (24 atoms, 5×5×5 k-mesh): from 84 s (bands at 24 k-points) to 2.3 min (bands at 107 k-points) on 16 vCPUs, summing to 5.6 min.", "r²SCAN+SOC single point with band energies (24 atoms, 5×5×5 k-mesh, bands at 225 k-points): 4.5 min on 16 vCPUs (Intel Xeon).", "BoltzTraP2, band interpolation and Boltzmann transport, 4 runs (24 atoms, 13 bands): from 11 s (318 irreducible k-points) to 36 s (435 irreducible k-points) on 4 vCPUs (AMD EPYC), summing to 76 s.", "BoltzTraP2, band interpolation and search for valleys (24 atoms, 13 bands, 216 irreducible k-points): 3 s on 4 vCPUs (AMD EPYC).", "Together these used 2.8 vCPU-hours."]}}